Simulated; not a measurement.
{"step": "SiClN(CH3)2* → N(CH3)2* + SiCl*", "face": "CsCl-type RuSi(110)", "about": "Part of a network of reactions for the thermal atomic layer deposition of RuSi on itself. The slab was cut from the crystal at rev-vdW-DF2's lattice (a = 2.931 Å), and is 6.3 Å thick, with its lowest 50% of atoms held and Ru and Si outermost. In rev-vdW-DF2 it had the lowest surface energy of 8 endings of 5 low-index faces that aren't polar, each in its smallest cell, at chemical potentials midway between those of the film's equilibria with its two neighbouring solids. In rev-vdW-DF2's tests of this slab with Cl, CO and an adatom, a finer k-mesh than the energies' moved an energy of adsorption by up to 0.03 eV (1.5%), a wider cell (where the site was the same) by 0.02 eV (1.1%), and more held layers by 0.04 eV (2.2%), where the percentages are of those energies' mean size. The film is taken to be this form of the crystal, though it may grow in another, or be amorphous.", "method": "Plane-wave PAW DFT in our DFT code. rev-vdW-DF2 made the structures and vibrations, from starts that learned potentials proposed, and r²SCAN+rVV10, optB88-vdW and RPBE are single points on those structures. optB88-vdW is close kin to rev-vdW-DF2, so their agreement shows little, and RPBE has no dispersion, so it binds large fragments too weakly. A star marks what is adsorbed. Each fragment is alone in its cell on a clean face, where a film that grows is crowded and rough. Energies are electronic, with no zero-point energy unless they say so. The slab is Ru32Si32, with its lowest 32 atoms held, in a cell of 0.97 nm² by 22.5 Å, with a dipole correction. Its k-mesh is 2×2 shifted for structures and 3×3 for energies, which are extrapolated from a Gaussian smearing of 0.2 eV. Each energy had a search for lower electronic states. rev-vdW-DF2's also tested for a magnet, and the other methods have spin only where it found one. Wavenumbers are with the slab held still, so by the reduced mass the stretch of a bond to one of its atoms is too low, by up to about half where that atom is much the lighter. Reactants and products are each at their lowest found, and apart, from runs that aren't among those timed here. Atoms count as bonded within 1.22 times the sum of their covalent radii plus 0.1 Å, and hollows of different stacking aren't told apart.", "search": "The learned potential PET-MAD began 18 scans and 40 guesses with the bonds half made, and refined the lowest, which it also tried at 24 other places. Another learned potential climbed from 32 copies of the lowest tops. DFT tried 2 of the lowest paths, and a lower one may exist. Moves between sites and conformers are taken to be faster than the step. One calculator jumped between all these structures, which is the likely cause of any warning on its trajectory's energy.", "known_errors": ["Against 15 barriers of small molecules on Ru, Rh, Ir and NiAl, derived from measurements (three are those of functionals that match molecular beams, one of them RPBE), the mean absolute error was 0.41 eV (46% of the mean size) in rev-vdW-DF2, 0.50 (55%) in r²SCAN+rVV10, 0.35 (39%) in optB88-vdW and 0.16 (18%) in RPBE. On average rev-vdW-DF2 put the 7 from the gas 0.56 eV (77%) too low, the 5 splittings on the surface 0.29 eV (31%) too low and the 3 recombinations 0.28 eV (22%) too high. In rev-vdW-DF2, 29 differences between them of over 0.2 eV (0.87 on average) were 58% off, and 86% had the right sign. So rev-vdW-DF2 missed our pass mark (0.2 eV and 25%, with differences under 50% off and 85% right in sign). RPBE met it. Trends between faces are barely tested. No measured case had a halogen, a precursor or a large ligand, or was on Mo or a silicide.", "A random 162 steps were searched again on PET-MAD alone, about three times as hard and from another seed. In rev-vdW-DF2 its top was over 0.1 eV lower (about 14% of a typical barrier) in 24, and that much higher in 11. Only 10 of the lower ones were converged saddles that lead to the products, and those were at most 0.5 eV lower.", "As a test of the program alone, VASP made r²SCAN+rVV10 single points on the same structures for 1099 steps of smaller fragments without spin. Its barriers differed from our DFT code's by a mean 0.004 eV (0.6% of their mean size), and by at most 0.03."], "outcome": "The top is a saddle that was converged on DFT's forces, with a negative curvature along its mode. DFT relaxations from its two sides gave the structures before and after it. Those could stop at 0.05 eV/Å, so either may be a shelf and no true minimum.", "top_above_the_reactants_eV": {"rev-vdW-DF2": 1.08, "r²SCAN+rVV10": 1.11, "optB88-vdW": 1.03, "RPBE": 1.02, "range": "0.09 eV, 8% of their mean size (0.08 eV without RPBE)"}, "reaction_energy_eV": {"rev-vdW-DF2": 0.92, "r²SCAN+rVV10": 0.93, "optB88-vdW": 0.96, "RPBE": 0.92, "range": "0.04 eV, 4% of their mean size (0.04 eV without RPBE)", "signs": "agree"}, "rates": {"about": "By transition-state theory, at kT/h over the highest in free energy of the top and the two sides, with no tunnelling, diffusion or count of equivalent paths. Where two fragments meet, a constant is per site, and is to be multiplied by both coverages. The adsorbate's atoms vibrate harmonically on a rigid slab, with imaginary modes and those under 50 cm⁻¹ raised to that, which understates the entropy of what is loosely bound.", "°C": [200, 300, 400], "forward": {"rev-vdW-DF2_zero_point_change_to_the_top_eV": -0.05, "rev-vdW-DF2_prefactor_over_the_top_at_300_°C_per_s": "1.6e+13", "log10_rate_constant_per_s": {"rev-vdW-DF2": [2.2, 4.1, 5.5], "r²SCAN+rVV10": [1.8, 3.9, 5.3], "optB88-vdW": [2.7, 4.6, 5.9], "RPBE": [2.8, 4.7, 6.0], "range": [1.0, 0.8, 0.7], "range_without_RPBE": [0.9, 0.7, 0.6]}}, "backward": {"rev-vdW-DF2_zero_point_change_to_the_top_eV": -0.01, "rev-vdW-DF2_prefactor_over_the_top_at_300_°C_per_s": "5.3e+12", "log10_rate_constant_per_s": {"rev-vdW-DF2": [11.0, 11.4, 11.6], "r²SCAN+rVV10": [10.8, 11.2, 11.4], "optB88-vdW": [12.0, 12.2, 12.3], "RPBE": [11.8, 11.9, 12.1], "range": [1.2, 1.0, 0.9], "range_without_RPBE": [1.2, 1.0, 0.9]}}}, "in_rev-vdW-DF2": {"apart": {"SiClN(CH3)2*": "N to 1 Si; Si to 2 Ru and 2 Si", "N(CH3)2*": "N to 1 Ru and 1 Si", "SiCl*": "Si to 2 Ru and 2 Si"}, "along_the_path": {"before": {"eV_against_the_top_on_the_structures_mesh": -1.09, "parting_N5–Si10_Å": 1.86, "bonded": "N to 1 Si; Si to 2 Ru and 2 Si"}, "top": {"eV_against_the_top_on_the_structures_mesh": 0.0, "parting_N5–Si10_Å": 3.16, "bonded": "N to 1 Si; Si to 2 Ru and 2 Si"}, "after": {"eV_against_the_top_on_the_structures_mesh": -0.13, "parting_N5–Si10_Å": 3.49, "bonded": "N to 1 Ru and 1 Si; Si to 2 Ru and 2 Si"}}, "at_the_top": {"bonds_to_the_slab_Å": {"N5–Si(s)": [1.78], "Si10–Ru(s)": [2.3, 2.31], "Si10–Si(s)": [2.57, 2.77]}, "own_bonds_Å": {"C1–N5": 1.46, "N5–C6": 1.46, "Si10–Cl11": 2.07}, "bader_charge_e": -0.29, "bader_charges_e": {"C1": 0.33, "N5": -1.37, "C6": 0.33, "Si10": 1.06, "Cl11": -0.72}, "work_function_eV": {"clean": 5.14, "with_it": 4.55}, "d_band_centre_of_the_bonded_atoms_when_clean_eV": -1.33, "largest_move_of_a_slab_atom_Å": 0.69, "wavenumbers_cm-1": "45i 49 64 93 122 147 171 210 226 264 281 287 297 508 571 924 1028 1065 1109 1137 1225 1382 1399 1405 1427 1430 1452 2872 2906 2931 2949 2955 3016", "structure_Å": "C1 0.00 0.00 3.17; H2 -0.62 0.02 4.09; H3 -0.15 0.94 2.64; H4 1.06 -0.07 3.48; N5 -0.36 -1.14 2.34; C6 -0.26 -2.40 3.07; H7 -1.01 -2.42 3.89; H8 0.74 -2.52 3.51; H9 -0.46 -3.25 2.40; Si10 -3.14 0.21 1.69; Cl11 -3.48 0.39 3.73; Si(s) -0.95 -1.12 0.65; Si(s) -4.64 1.34 -0.06; Ru(s) -1.92 1.13 -0.04; Ru(s) -3.71 -1.16 -0.06"}}, "run_times": ["a search for a fragment's poses with the learned potential PET-MAD (75 atoms): 468 s on 16 vCPUs (AMD EPYC).", "a search for a step's saddles with the learned potential PET-MAD (75 atoms): 645 s on 16 vCPUs (AMD EPYC).", "rev-vdW-DF2 search for a saddle and its ends in our DFT code, with the learned potential PET-MAD choosing the steps, 2 runs (75 atoms): 338 to 579 s each on 16 vCPUs (AMD EPYC, Intel Xeon).", "rev-vdW-DF2 relaxation of a slab in our DFT code (64 atoms): 22 s on 16 vCPUs (AMD EPYC).", "rev-vdW-DF2 single point on a slab in our DFT code, with a search for lower electronic states, 3 runs (64 to 75 atoms): 13 to 160 s each on 16 vCPUs (AMD EPYC).", "r²SCAN+rVV10 single point on a slab in our DFT code, with a search for lower electronic states, 2 runs (64 to 75 atoms): 57 to 83 s each on 16 vCPUs (AMD EPYC).", "optB88-vdW single point on a slab in our DFT code, with a search for lower electronic states, 2 runs (64 to 75 atoms): 25 to 47 s each on 16 vCPUs (AMD EPYC, Intel Xeon).", "RPBE single point on a slab in our DFT code, with a search for lower electronic states, 2 runs (64 to 75 atoms): 15 to 33 s each on 16 vCPUs (AMD EPYC).", "searches for saddles and their ends with a learned potential, and not DFT (75 atoms): 23 s on one shared H100.", "rev-vdW-DF2 force constants of an adsorbate by finite differences in our DFT code, 2 runs (75 atoms): 435 to 523 s each on 16 vCPUs (Intel Xeon)."]}